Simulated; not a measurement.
{"formula": "YPtAl", "space_group": "Pnma", "property": "Bader charges", "method": {"name": "r²SCAN, with Bader's analysis of the density", "program": "our DFT code", "known_error": "In our tests on over 100 crystals, our DFT code's and VASP's mean charges of an element differed by 0.01 e in the median, and by about 0.3 e at most, in perchlorates, where our DFT code's match a calculation with all the electrons."}, "notes": ["A Bader charge is not an oxidation state: in a salt it's usually smaller, and in an alloy it also counts how the atoms share the space.", "Our own script averages the atoms' charges, and gives any maximum of the density on a bond between two like atoms of a non-metal or metalloid to those atoms.", "Electrons between the atoms, as in an electride, count as an atom's unless the density has a maximum there.", "The values leave out spin–orbit coupling."], "caution": "The crystal's structure or ground state is in some doubt; see the notes after the results.", "values": {"mean_charges_e": {"Y": 1.71, "Pt": -3.19, "Al": 1.48}, "mean_basin_volumes_Å3": {"Y": 15.1, "Pt": 34.2, "Al": 9.5}}, "structure": {"cell": {"a": 6.909, "b": 4.424, "c": 7.695}, "sites": [["Y", "4c", 0.027, 0.25, 0.1827], ["Pt", "4c", 0.2755, 0.25, 0.8852], ["Al", "4c", 0.1463, 0.25, 0.5652]], "relaxed_in": "r²SCAN", "starting_structure": "a calculated one from the Materials Project"}, "ground_state": {"method": "r²SCAN", "program": "our DFT code", "energy_above_hull_meV_per_atom": 0, "magnetic_order": "none"}, "notes_on_the_results": {"notes": ["The remaining notes are on the crystal's structure and ground state.", "Learned potentials relaxed some other structures of this formula and put them higher, and DFT didn't calculate them, so one may still be lower."]}, "run_times": {"this_property": ["Our DFT code, r²SCAN single point with Bader charges (12 atoms, 400 k-points): 16 s on 16 vCPUs (AMD EPYC)."]}}